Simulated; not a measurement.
{"step": "Co(acac)2* + H* → Co(acac)* + Hacac*", "abbreviations": {"Hacac": "acetylacetone (enol), C5H8O2", "acac": "acetylacetonate, C5H7O2"}, "face": "CoSi(100)", "about": "Part of a network of reactions for the thermal atomic layer deposition of CoSi on itself. The slab was cut from the crystal at rev-vdW-DF2's lattice (a = 4.419 Å), and is 7.5 Å thick, with its lowest 50% of atoms held and Co and Si outermost. In rev-vdW-DF2 it had the lowest surface energy, by only 1 to 3%, of 29 endings of 6 low-index faces that aren't polar, each in its smallest cell, at chemical potentials midway between those of the film's equilibria with its two neighbouring solids. In rev-vdW-DF2's tests of this slab with Cl, CO and an adatom, a finer k-mesh than the energies' moved an energy of adsorption by up to 0.008 eV (0.5%), a wider cell (where the site was the same) by 0.005 eV (0.3%), and more held layers by 0.01 eV (0.7%), where the percentages are of those energies' mean size. The clean slab has no moment in rev-vdW-DF2, but r²SCAN+rVV10 has a magnetic state that is 20 meV an atom lower, which isn't used.", "method": "Plane-wave PAW DFT in our DFT code. rev-vdW-DF2 made the structures and vibrations, from starts that learned potentials proposed, and r²SCAN+rVV10, optB88-vdW and RPBE are single points on those structures. optB88-vdW is close kin to rev-vdW-DF2, so their agreement shows little, and RPBE has no dispersion, so it binds large fragments too weakly. A star marks what is adsorbed. Each fragment is alone in its cell on a clean face, where a film that grows is crowded and rough. Energies are electronic, with no zero-point energy unless they say so. The slab is Co64Si64, with its lowest 64 atoms held, in a cell of 1.56 nm² by 25 Å, with a dipole correction. Its k-mesh is 2×2 shifted for structures and 2×2 shifted for energies, which are extrapolated from a Gaussian smearing of 0.2 eV. Each energy had a search for lower electronic states. rev-vdW-DF2's also tested for a magnet, and the other methods have spin only where it found one. Wavenumbers are with the slab held still, so by the reduced mass the stretch of a bond to one of its atoms is too low, by up to about half where that atom is much the lighter. Reactants and products are each at their lowest found, and apart, from runs that aren't among those timed here. For a metal complex that any cycle doses, a whole silane, H2, O2, O3 and N2O, that is only among the forms in which it lands from the gas. Atoms count as bonded within 1.22 times the sum of their covalent radii plus 0.1 Å, and hollows of different stacking aren't told apart.", "search": "The learned potential PET-MAD began 64 scans, and refined the lowest. Another learned potential climbed from 32 copies of the lowest tops. DFT tried 1 of the lowest paths, and a lower one may exist. Moves between sites and conformers are taken to be faster than the step. One calculator jumped between all these structures, which is the likely cause of any warning on its trajectory's energy.", "known_errors": ["Against 15 barriers of small molecules on Ru, Rh, Ir and NiAl, derived from measurements (three are those of functionals that match molecular beams, one of them RPBE), the mean absolute error was 0.41 eV (46% of the mean size) in rev-vdW-DF2, 0.50 (55%) in r²SCAN+rVV10, 0.35 (39%) in optB88-vdW and 0.16 (18%) in RPBE. On average rev-vdW-DF2 put the 7 from the gas 0.56 eV (77%) too low, the 5 splittings on the surface 0.29 eV (31%) too low and the 3 recombinations 0.28 eV (22%) too high. In rev-vdW-DF2, 29 differences between them of over 0.2 eV (0.87 on average) were 58% off, and 86% had the right sign. So rev-vdW-DF2 missed our pass mark (0.2 eV and 25%, with differences under 50% off and 85% right in sign). RPBE met it. Trends between faces are barely tested. No measured case had a halogen, a precursor or a large ligand, or was on Mo or a silicide.", "In all 26 whole reactions that were checked against tabulated enthalpies (of metal halides, carbonyls and RuO₄), all four methods put the way from the gaseous precursor to the film too far uphill, by a mean 1.6 to 1.9 eV a molecule (47% to 57% of the mean size). Their spread doesn't show this error, and how it's shared among the steps is unknown.", "A random 162 steps were searched again on PET-MAD alone, about three times as hard and from another seed. In rev-vdW-DF2 its top was over 0.1 eV lower (about 14% of a typical barrier) in 24, and that much higher in 11. Only 10 of the lower ones were converged saddles that lead to the products, and those were at most 0.5 eV lower.", "As a test of the program alone, VASP made r²SCAN+rVV10 single points on the same structures for 1099 steps of smaller fragments without spin. Its barriers differed from our DFT code's by a mean 0.004 eV (0.6% of their mean size), and by at most 0.03."], "outcome": "The top is a saddle that was converged on DFT's forces, with a negative curvature along its mode. DFT relaxations from its two sides gave the structures before and after it. Those could stop at 0.05 eV/Å, so either may be a shelf and no true minimum. It's the highest point of a path of several stages, not all of which DFT followed.", "top_above_the_reactants_eV": {"rev-vdW-DF2": 1.42, "r²SCAN+rVV10": 1.66, "optB88-vdW": 1.52, "RPBE": 1.23, "range": "0.43 eV, 30% of their mean size (0.24 eV without RPBE)"}, "reaction_energy_eV": {"rev-vdW-DF2": -0.37, "r²SCAN+rVV10": -0.14, "optB88-vdW": -0.13, "RPBE": -0.26, "range": "0.24 eV, 107% of their mean size (0.24 eV without RPBE)", "signs": "agree"}, "rates": {"about": "By transition-state theory, at kT/h over the highest in free energy of the top and the two sides, with no tunnelling, diffusion or count of equivalent paths. Where two fragments meet, a constant is per site, and is to be multiplied by both coverages. The adsorbate's atoms vibrate harmonically on a rigid slab, with imaginary modes and those under 50 cm⁻¹ raised to that, which understates the entropy of what is loosely bound.", "°C": [200, 300, 400], "forward": {"rev-vdW-DF2_zero_point_change_to_the_top_eV": -0.13, "rev-vdW-DF2_prefactor_over_the_top_at_300_°C_per_s": "7.4e+13", "log10_rate_constant_per_s": {"rev-vdW-DF2": [0.0, 2.5, 4.3], "r²SCAN+rVV10": [-2.5, 0.4, 2.5], "optB88-vdW": [-1.0, 1.7, 3.6], "RPBE": [2.0, 4.2, 5.7], "range": [4.5, 3.8, 3.2], "range_without_RPBE": [2.5, 2.1, 1.8]}}, "backward": {"rev-vdW-DF2_zero_point_change_to_the_top_eV": -0.17, "rev-vdW-DF2_prefactor_over_the_top_at_300_°C_per_s": "1.3e+15", "log10_rate_constant_per_s": {"rev-vdW-DF2": [-2.3, 0.9, 3.1], "r²SCAN+rVV10": [-2.4, 0.8, 3.0], "optB88-vdW": [-0.8, 2.1, 4.1], "RPBE": [0.9, 3.5, 5.4], "range": [3.3, 2.7, 2.4], "range_without_RPBE": [1.6, 1.3, 1.1]}}}, "in_rev-vdW-DF2": {"apart": {"Co(acac)2*": "Co to 1 Co and 1 Si; O to 1 Co; C to 1 Co", "H*": "H to 1 Co and 1 Si", "Co(acac)*": "Co to 3 Co and 2 Si; C to 1 Co (×2); O to 1 Si", "Hacac*": "C to 1 Co (×2); O to 1 Si"}, "along_the_path": {"before": {"eV_against_the_top_on_the_structures_mesh": -0.73, "parting_Co1–O15_Å": 2.05, "forming_O15–H30_Å": 3.48, "bonded": "Co to 2 Co and 2 Si; C to 1 Co; O to 1 Co (×2); H to 1 Co"}, "top": {"eV_against_the_top_on_the_structures_mesh": 0.0, "parting_Co1–O15_Å": 3.34, "forming_O15–H30_Å": 1.36, "bonded": "Co to 3 Co and 2 Si; C to 1 Co; O to 1 Co (×2); H to 1 Co"}, "after": {"eV_against_the_top_on_the_structures_mesh": -0.63, "parting_Co1–O15_Å": 2.92, "forming_O15–H30_Å": 0.98, "bonded": "Co to 3 Co and 2 Si; C to 1 Co (×2); O to 1 Co (×2)"}}, "at_the_top": {"bonds_to_the_slab_Å": {"Co1–Si(s)": [2.16, 2.19], "Co1–Co(s)": [2.44, 2.63, 2.71], "C8–Co(s)": [2.14], "O21–Co(s)": [2.13], "O29–Co(s)": [2.08], "H30–Co(s)": [1.71]}, "own_bonds_Å": {"C2–C6": 1.52, "C6–O7": 1.23, "C6–C8": 1.49, "C8–C10": 1.45, "C10–C11": 1.51, "C10–O15": 1.28, "C16–C20": 1.5, "Co1–O21": 1.86, "C20–O21": 1.29, "C20–C22": 1.41, "C22–C24": 1.4, "C24–C25": 1.5, "Co1–O29": 1.93, "C24–O29": 1.31}, "bader_charge_e": -0.85, "bader_charges_e": {"Co1": 0.14, "C2": -0.02, "C6": 0.95, "O7": -1.12, "C8": -0.17, "C10": 0.77, "C11": -0.02, "O15": -1.06, "C16": 0.02, "C20": 0.7, "O21": -1.09, "C22": -0.03, "C24": 0.68, "C25": 0.02, "O29": -1.12}, "work_function_eV": {"clean": 4.79, "with_it": 4.15}, "d_band_centre_of_the_bonded_atoms_when_clean_eV": -1.11, "largest_move_of_a_slab_atom_Å": 0.24, "wavenumbers_cm-1": "1042i 44 46 53 70 71 81 91 99 101 119 126 148 152 154 176 179 204 212 218 242 252 260 298 312 316 359 399 419 446 498 512 523 586 598 598 620 627 663 790 810 871 875 899 919 931 963 981 988 991 996 1005 1009 1014 1144 1179 1188 1259 1319 1330 1333 1342 1345 1369 1396 1402 1406 1413 1416 1418 1419 1425 1467 1478 1510 1634 2895 2921 2928 2938 2978 2988 2991 2992 2997 3015 3025 3046 3051 3106", "structure_Å": "Co1 0.00 0.00 1.09; C2 1.07 4.60 3.10; H3 0.94 4.94 4.15; H4 0.95 5.46 2.44; H5 2.08 4.19 3.00; C6 0.05 3.51 2.84; O7 0.28 2.35 3.19; C8 -1.23 3.96 2.24; H9 -1.41 5.03 2.44; C10 -2.44 3.17 2.41; C11 -3.72 3.85 2.82; H12 -3.89 3.60 3.88; H13 -3.69 4.94 2.72; H14 -4.57 3.44 2.25; O15 -2.47 1.89 2.31; C16 3.26 -0.09 3.65; H17 4.05 -0.12 2.88; H18 3.20 0.96 4.00; H19 3.55 -0.74 4.48; C20 1.95 -0.48 3.05; O21 1.57 0.26 2.06; C22 1.21 -1.58 3.52; H23 1.64 -2.11 4.37; C24 0.04 -2.12 2.99; C25 -0.51 -3.41 3.50; H26 -1.60 -3.36 3.56; H27 -0.26 -4.22 2.79; H28 -0.09 -3.67 4.48; O29 -0.64 -1.57 2.01; H30 -3.34 1.46 1.36; Co(s) -1.72 0.20 -0.88; Si(s) 0.46 -0.81 -0.86; Si(s) -0.17 1.92 0.04; Co(s) 2.09 0.72 0.04; Co(s) -1.06 -2.29 0.11; Co(s) -1.14 3.95 0.11; Co(s) -4.15 0.85 -0.01"}}, "notes": ["Whatever has over nine atoms other than H is in a wider cell than the rest. Each energy is taken against its own cell's clean slab."], "doubts": ["Some of these results are doubtful; see the notes after them."], "notes_on_the_results": {"doubts": ["Co(acac)* has a moment, but r²SCAN+rVV10 would make the whole slab a magnet. So that method ran without spin, and its energy includes rev-vdW-DF2's change with spin, of -0.03 eV."]}, "run_times": ["a search for a fragment's poses with the learned potential PET-MAD (157 atoms): 4,146 s on 16 vCPUs (AMD EPYC).", "a search for a step's saddles with the learned potential PET-MAD (158 atoms): 6,952 s on 16 vCPUs (Intel Xeon).", "rev-vdW-DF2 search for a saddle and its ends in our DFT code, with the learned potential PET-MAD choosing the steps (158 atoms): 3,526 s on 16 vCPUs (AMD EPYC).", "rev-vdW-DF2 relaxation of a slab in our DFT code (128 atoms): 64 s on 16 vCPUs (AMD EPYC).", "rev-vdW-DF2 single point on a slab in our DFT code, with a search for lower electronic states, 3 runs (128 to 158 atoms): 55 to 4,418 s each on 16 vCPUs (AMD EPYC).", "r²SCAN+rVV10 single point on a slab in our DFT code, with a search for lower electronic states, 2 runs (128 to 158 atoms): 196 to 281 s each on 16 vCPUs (AMD EPYC).", "optB88-vdW single point on a slab in our DFT code, with a search for lower electronic states, 2 runs (128 to 158 atoms): 62 to 63 s each on 16 vCPUs (AMD EPYC).", "RPBE single point on a slab in our DFT code, with a search for lower electronic states, 2 runs (128 to 158 atoms): 44 s each on 16 vCPUs (AMD EPYC).", "searches for saddles and their ends with a learned potential, and not DFT (158 atoms): 38 s on one shared H100.", "rev-vdW-DF2 force constants of an adsorbate by finite differences in our DFT code, 5 runs (158 atoms): 1,517 to 1,687 s each on 16 vCPUs (AMD EPYC)."]}